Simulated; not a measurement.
{"formula": "CaPd2P2", "space_group": "P4/mmm", "property": "band gap", "method": {"name": "HSE06, without phonons or spin–orbit coupling", "program": "dft", "known_error": "In our tests HSE06 closed several narrow gaps, of up to 0.3 eV, and an optical one of 0.75 eV. A zero can also be false where the real crystal has a lower symmetry."}, "caution": "The crystal's structure or ground state is in some doubt; see the notes after the results.", "values": {"band_gap_eV": 0.0}, "measured": ["Measured on CaPd2P2 (ThCr2Si2 type, I4/mmm): band gap 0 eV (a metal, no gap)."], "structure": {"cell": {"a": 4.103, "c": 5.009}, "sites": [["Ca", "1a", 0, 0, 0], ["Pd", "2e", 0, 0.5, 0.5], ["P", "2h", 0.5, 0.5, 0.2198]], "relaxed_in": "r²SCAN", "starting_structure": "a calculated one from the Alexandria database"}, "ground_state": {"method": "r²SCAN", "program": "dft", "energy_above_hull_meV_per_atom": 39, "band_gap_eV": 0.0, "magnetic_order": "none"}, "notes_on_the_results": {"notes": ["The remaining notes are on the crystal's structure and ground state.", "The crystal lies 39 meV per atom above another structure of this formula, one from the Materials Project in space group I4/mmm."]}, "run_times": {"this_property": ["HSE06 single point with band energies (5 atoms, 216 k-points, bands at 7 k-points): 14 s on 16 vCPUs (AMD EPYC)."]}}